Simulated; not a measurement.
{"material": "amorphous SiO₂/largely crystalline HfO₂ with an oxide layer of 75% Pr and 25% P", "family": "dipole layers between amorphous silica and largely crystalline hafnia", "design": {"dopant": "Pr", "codopant": "P", "share": 25}, "added_cations_1e14_per_cm2": {"P": 1.81, "Pr": 5.44}, "method": "Learned potentials made this structure. NEP89 quenched the two films, and PET-MAD relaxed them, and then, with every mass set to 25 u, melted the middle of the stack at 5000 K, held it at 3200 K for 4.5 ps, cooled it to 1400 K in 9 ps and then to 100 K, and relaxed it. r²SCAN in our DFT code at 500 eV (PAW, Γ point, dipole correction) then relaxed it for up to 12 steps, towards 0.12 eV/Å. Atoms tagged 0 stayed where the potentials put them, and those tagged 2 moved as one body. The undoped stacks' and crystalline oxides' values were calculated beforehand in our DFT code, with the same PAW files. A threshold shift is the vacuum step of a blank, which is the same stack with a layer of HfO₂, less this stack's. The learned potential is poor for open 4f shells, so it melted La in place of Pr, and only the DFT relaxation tells the two apart. There Pr is trivalent, with its 4f electrons held in the core, so their levels are left out of the gap. In trials with P alone, no chain of bonds joined the silica to the hafnia in 3 of 16 cells. The shift of such a cell is that of two separate faces with the oxide between them, and not of a bonded gate stack.", "check_against_measurements": "This method missed its check: for six elements, differences between mean shifts were 0.32 V off, where 0.25 was allowed and predicting no change gives 0.44. That supports a large change's direction, and not its size. The other quantities are unchecked. No measured shift was compared for P. No measured shift was compared for Pr.", "limits": "There is no silicon channel, gate metal or fixed charge, and the layer was put at the interface by hand. The potentials have no explicit long-range electrostatics. PET-MAD's energies favour large dipoles more than r²SCAN's do, so it probably exaggerates differences between layers. The slab's free faces can set its gap. The melt's height is fixed by an assumed volume for each oxide, which the added thickness mostly repeats.", "note": "This is one small glass. Its step scatters from glass to glass by 0.6 to 1.2 V, depending on the layer, so only the mean of many is a prediction. A state's shares are as our DFT code divides it among the atoms, and another division would give other shares.", "caution": "Some of these results are doubtful; see the notes after them.", "zero_of_the_shifts": "The blank only adds HfO₂ to HfO₂, which should shift nothing, yet its vacuum step lies 0.26 ± 0.05 V from that of the stack with no layer, for an unknown cause. So the zero of these shifts is unsure by about that much, and those from the blank were mostly more negative than the measured ones.", "threshold_shift_of_all_cells_V": {"mean": -0.484, "standard_error": 0.085, "cells": 127, "mean_from_the_stack_with_no_layer": -0.223}, "r2SCAN": {"vacuum_step_hafnia_less_silica_eV": -0.084, "slab_gap_eV": 4.103, "highest_filled_state_shares": {"Si": 0.0, "O": 0.95, "Hf": 0.05, "Pr": 0.0, "P": 0.0}, "lowest_empty_state_shares": {"Si": 0.2, "O": 0.66, "Hf": 0.01, "Pr": 0.13, "P": 0.0}, "threshold_shift_V": -1.424, "largest_force_left_eV_per_angstrom": 0.598, "dopants": {"P": {"effective_coordination_number": 3.94, "oxygen_bond_angstrom": 1.539, "share_of_its_oxygens_on_Si": 0.25, "share_of_its_oxygens_on_Hf": 0.12}, "Pr": {"effective_coordination_number": 5.51, "oxygen_bond_angstrom": 2.406, "share_of_its_oxygens_on_Si": 0.14, "share_of_its_oxygens_on_Hf": 0.55}}, "Si_O_Si_bridges": 46, "oxygens_on_one_Si": 4, "O_O_bonds": 0}, "structure_from_the_learned_potentials": {"cell_angstrom": [10.5, 10.5, 30.0], "elements": "Si O O O O O O Si O Si O O Si O Si Si O O O O O O O Si O Si Si Si O Si O O Si O Si O O O Si Si O O O O O O Si Si O O O O O O Si Si O O O O O Si Si O O O O Si O Si O Si O Hf Hf O Hf Hf Hf O O Hf Hf O O Hf Hf O Hf O O O O O O O Hf O Hf Hf O O O Hf O O O O O O Hf O O Hf O O O Hf O O O Hf O O O Hf O Hf O O O O O O O Hf Hf O Hf Hf O O O O O Pr O O O O O O Pr Pr P O Pr O O O P O Pr O Pr O", "tags": "0001010101010001011001101010100111000001011010011110001100101100101111101222212122212212112121222111122122112211111112222221122111212121122121111111111111111111111111", "positions_angstrom": [[4.192, 7.309, 6.437], [10.113, 2.678, 7.113], [5.676, 0.878, 5.315], [4.09, 5.048, 12.485], [7.445, 2.252, 6.82], [4.471, 7.832, 12.436], [2.158, 2.069, 6.591], [5.257, 9.142, 11.718], [2.629, 6.923, 6.209], [1.348, 2.186, 12.84], [1.363, 6.406, 8.538], [2.51, 6.792, 11.019], [7.486, 5.762, 8.771], [6.693, 7.176, 8.658], [5.198, 10.013, 6.134], [7.856, 0.438, 9.797], [8.448, 8.192, 6.57], [7.479, 4.999, 10.18], [8.246, 6.795, 11.792], [10.499, 6.681, 6.17], [5.989, 3.708, 5.447], [3.923, 2.507, 10.451], [0.057, 7.575, 10.649], [3.377, 1.341, 7.387], [7.756, 3.068, 17.179], [1.363, 6.176, 6.91], [8.18, 9.903, 12.608], [5.959, 2.256, 6.197], [4.603, 0.143, 11.781], [1.162, 3.162, 7.273], [6.44, 9.789, 7.155], [9.085, 4.302, 12.109], [1.164, 6.467, 10.141], [8.462, 0.229, 11.268], [8.837, 1.728, 7.418], [5.156, 6.067, 6.078], [8.263, 9.516, 8.973], [6.666, 4.734, 7.817], [5.213, 7.354, 9.275], [0.11, 4.818, 12.234], [4.788, 8.552, 5.531], [5.694, 2.628, 12.119], [4.864, 6.173, 10.303], [4.737, 2.256, 7.297], [6.305, 0.989, 10.036], [1.644, 3.34, 8.829], [6.424, 5.077, 6.223], [5.122, 1.555, 11.044], [8.22, 0.458, 13.852], [2.57, 1.763, 13.748], [0.978, 3.779, 13.093], [8.926, 6.031, 8.088], [8.643, 1.626, 9.025], [3.774, 10.405, 6.803], [5.307, 3.986, 12.958], [7.821, 5.229, 11.733], [4.245, 7.67, 8.035], [7.83, 5.786, 5.722], [5.332, 8.716, 10.175], [1.404, 4.589, 6.586], [0.054, 6.315, 12.925], [9.718, 7.431, 12.052], [8.938, 6.659, 6.577], [8.978, 0.225, 6.805], [10.487, 1.347, 13.329], [2.813, 1.052, 8.884], [0.676, 5.026, 10.725], [2.399, 2.275, 9.876], [1.488, 1.999, 11.201], [3.956, 6.423, 11.635], [6.671, 9.249, 12.559], [8.029, 9.513, 7.363], [6.096, 4.509, 18.997], [9.627, 1.558, 24.258], [4.38, 9.392, 23.157], [0.881, 7.953, 24.682], [6.128, 1.557, 24.259], [0.887, 3.157, 19.226], [9.627, 6.808, 24.257], [4.298, 6.958, 20.654], [2.629, 8.275, 22.865], [7.877, 9.395, 23.161], [2.629, 6.805, 24.254], [4.398, 4.418, 21.004], [0.875, 5.512, 24.624], [0.878, 4.141, 23.156], [9.625, 5.799, 20.536], [7.873, 5.514, 24.631], [2.641, 0.599, 20.519], [0.84, 9.68, 21.067], [7.879, 2.707, 24.684], [6.329, 9.828, 18.898], [6.129, 3.027, 22.869], [2.442, 7.154, 18.844], [7.88, 7.956, 24.685], [4.378, 7.953, 24.683], [7.877, 4.144, 23.159], [9.654, 9.74, 19.064], [7.917, 8.361, 19.332], [6.129, 0.55, 20.532], [7.866, 9.637, 20.996], [2.628, 3.025, 22.864], [4.376, 2.704, 24.683], [4.358, 8.464, 19.14], [7.874, 0.265, 24.633], [9.616, 0.306, 22.674], [4.412, 6.199, 15.8], [9.704, 7.24, 19.051], [0.881, 2.703, 24.682], [2.624, 0.301, 22.672], [2.607, 5.86, 20.613], [7.878, 6.913, 20.783], [5.575, 0.382, 15.775], [4.38, 3.165, 19.296], [2.646, 1.989, 18.923], [7.916, 5.96, 17.154], [4.393, 1.696, 20.753], [0.879, 9.391, 23.156], [9.627, 8.279, 22.869], [6.124, 0.304, 22.673], [0.875, 0.262, 24.626], [4.378, 4.142, 23.156], [2.625, 5.55, 22.672], [7.863, 1.69, 20.743], [4.222, 3.542, 17.174], [6.129, 6.805, 24.258], [6.122, 5.554, 22.671], [6.089, 5.861, 20.525], [6.12, 1.935, 18.905], [0.888, 6.972, 20.901], [4.379, 0.262, 24.629], [9.6, 4.481, 18.968], [6.129, 8.278, 22.87], [4.45, 9.675, 20.902], [9.616, 5.554, 22.672], [7.874, 3.189, 19.306], [9.631, 0.607, 20.544], [9.628, 3.029, 22.869], [2.628, 1.556, 24.256], [0.835, 8.446, 19.483], [4.378, 5.511, 24.627], [9.812, 6.864, 15.934], [7.875, 4.42, 20.979], [0.85, 4.399, 20.939], [7.374, 7.227, 15.111], [6.057, 4.706, 16.365], [5.064, 3.519, 14.469], [9.666, 0.993, 15.776], [9.384, 8.829, 12.784], [9.62, 1.995, 18.948], [1.082, 3.785, 17.153], [8.791, 2.889, 14.422], [9.577, 4.246, 16.351], [2.621, 5.608, 17.042], [8.37, 7.186, 16.303], [4.238, 8.6, 17.172], [5.266, 8.324, 15.343], [6.62, 4.95, 12.764], [6.121, 7.302, 19.012], [0.893, 1.685, 20.727], [9.334, 1.483, 14.391], [2.523, 9.683, 19.1], [7.436, 0.635, 17.041], [8.076, 8.502, 17.102], [3.824, 1.794, 15.676], [2.688, 4.542, 19.105]]}, "structure_after_r2SCAN": {"cell_angstrom": [10.5, 10.5, 30.0], "elements": "Si O O O O O O Si O Si O O Si O Si Si O O O O O O O Si O Si Si Si O Si O O Si O Si O O O Si Si O O O O O O Si Si O O O O O O Si Si O O O O O Si Si O O O O Si O Si O Si O Hf Hf O Hf Hf Hf O O Hf Hf O O Hf Hf O Hf O O O O O O O Hf O Hf Hf O O O Hf O O O O O O Hf O O Hf O O O Hf O O O Hf O O O Hf O Hf O O O O O O O Hf Hf O Hf Hf O O O O O Pr O O O O O O Pr Pr P O Pr O O O P O Pr O Pr O", "tags": "0001010101010001011001101010100111000001011010011110001100101100101111101222212122212212112121222111122122112211111112222221122111212121122121111111111111111111111111", "positions_angstrom": [[4.192, 7.309, 6.437], [10.113, 2.678, 7.113], [5.676, 0.878, 5.315], [4.078, 5.112, 12.448], [7.445, 2.252, 6.82], [4.45, 7.904, 12.357], [2.158, 2.069, 6.591], [5.26, 9.179, 11.648], [2.629, 6.923, 6.209], [1.4, 2.2, 12.836], [1.363, 6.406, 8.538], [2.503, 6.819, 10.986], [7.486, 5.762, 8.771], [6.693, 7.176, 8.658], [5.198, 10.013, 6.134], [7.876, 0.441, 9.808], [8.448, 8.192, 6.57], [7.536, 4.985, 10.172], [8.266, 6.755, 11.833], [10.499, 6.681, 6.17], [5.989, 3.708, 5.447], [3.965, 2.541, 10.388], [0.039, 7.555, 10.64], [3.377, 1.341, 7.387], [6.823, 3.682, 16.707], [1.363, 6.176, 6.91], [8.208, 9.906, 12.556], [5.959, 2.256, 6.197], [4.565, 0.159, 11.728], [1.162, 3.162, 7.273], [6.44, 9.789, 7.155], [9.11, 4.301, 12.196], [1.157, 6.467, 10.138], [8.554, 0.251, 11.241], [8.837, 1.728, 7.418], [5.156, 6.067, 6.078], [8.263, 9.516, 8.973], [6.666, 4.734, 7.817], [5.213, 7.354, 9.275], [0.147, 4.811, 12.243], [4.788, 8.552, 5.531], [5.635, 2.638, 12.162], [4.864, 6.179, 10.291], [4.737, 2.256, 7.297], [6.336, 1.004, 10.077], [1.644, 3.34, 8.829], [6.424, 5.077, 6.223], [5.123, 1.578, 11.054], [8.273, 0.415, 13.82], [2.582, 1.713, 13.741], [1.064, 3.804, 13.076], [8.926, 6.031, 8.088], [8.643, 1.626, 9.025], [3.774, 10.405, 6.803], [5.259, 4.019, 12.957], [7.836, 5.197, 11.738], [4.245, 7.67, 8.035], [7.83, 5.786, 5.722], [5.336, 8.748, 10.107], [1.404, 4.589, 6.586], [0.097, 6.315, 12.947], [9.729, 7.416, 12.058], [8.938, 6.659, 6.577], [8.978, 0.225, 6.805], [10.483, 1.421, 13.225], [2.813, 1.052, 8.884], [0.664, 5.028, 10.721], [2.43, 2.288, 9.868], [1.547, 2.014, 11.199], [3.951, 6.482, 11.614], [6.695, 9.307, 12.422], [8.029, 9.513, 7.363], [5.111, 5.274, 18.505], [8.636, 2.27, 23.703], [3.388, 10.104, 22.602], [-0.111, 8.665, 24.126], [5.137, 2.268, 23.704], [-0.107, 3.836, 18.716], [8.636, 7.52, 23.702], [3.268, 7.687, 20.094], [1.638, 8.987, 22.31], [6.886, 10.106, 22.605], [1.637, 7.516, 23.699], [3.391, 5.168, 20.478], [-0.116, 6.224, 24.069], [-0.113, 4.853, 22.6], [8.612, 6.478, 19.992], [6.882, 6.226, 24.075], [1.66, 1.321, 19.992], [-0.223, 10.356, 20.505], [6.888, 3.419, 24.129], [5.897, 10.791, 18.239], [5.137, 3.739, 22.314], [1.487, 7.879, 18.168], [6.888, 8.668, 24.13], [3.386, 8.665, 24.128], [6.886, 4.856, 22.603], [8.673, 10.433, 18.433], [6.938, 9.078, 18.768], [5.188, 1.258, 19.922], [6.921, 10.322, 20.474], [1.637, 3.736, 22.308], [3.385, 3.416, 24.128], [3.159, 9.176, 18.51], [6.882, 0.977, 24.078], [8.625, 1.017, 22.118], [3.54, 7.164, 15.762], [8.7, 7.923, 18.512], [-0.111, 3.415, 24.127], [1.632, 1.012, 22.117], [1.601, 6.574, 20.079], [6.848, 7.63, 20.212], [5.489, 0.86, 15.296], [3.365, 3.89, 18.843], [1.693, 2.67, 18.43], [7.082, 6.519, 16.878], [3.4, 2.397, 20.294], [-0.112, 10.103, 22.601], [8.636, 8.991, 22.314], [5.132, 1.016, 22.118], [-0.116, 0.974, 24.07], [3.387, 4.854, 22.601], [1.634, 6.262, 22.116], [6.881, 2.411, 20.219], [3.218, 4.254, 16.73], [5.137, 7.517, 23.702], [5.131, 6.265, 22.116], [5.062, 6.656, 19.987], [5.024, 2.709, 18.41], [-0.088, 7.68, 20.309], [3.387, 0.974, 24.073], [8.647, 5.099, 18.475], [5.138, 8.99, 22.314], [3.529, 10.374, 20.164], [8.625, 6.266, 22.117], [6.855, 3.879, 18.789], [8.633, 1.265, 20.005], [8.637, 3.741, 22.314], [1.637, 2.267, 23.701], [-0.182, 9.134, 18.897], [3.387, 6.223, 24.072], [8.903, 7.263, 15.406], [6.898, 5.144, 20.437], [-0.146, 5.111, 20.426], [6.448, 7.379, 14.716], [5.09, 5.455, 16.058], [4.893, 3.736, 14.466], [9.837, 0.803, 15.672], [9.402, 8.827, 12.739], [8.6, 2.6, 18.367], [0.065, 4.323, 16.679], [8.699, 2.718, 14.561], [8.607, 4.771, 15.85], [1.648, 6.097, 16.474], [7.48, 7.579, 15.849], [3.426, 10.16, 16.742], [4.812, 9.132, 15.27], [6.629, 4.911, 12.749], [5.067, 8.19, 18.407], [-0.118, 2.372, 20.187], [9.424, 1.398, 14.368], [1.444, 10.391, 18.601], [7.378, 1.234, 16.57], [7.157, 9.01, 16.404], [3.602, 1.96, 15.845], [1.623, 5.227, 18.605]]}, "notes_on_the_results": {"known_limit": "Where our DFT code holds a lanthanide's 4f shell in the core, it uses pslibrary's PAW files with an added f projector. That projector was set by agreement with VASP, so a repeat in VASP isn't wholly independent. "}, "run_times": ["melt and quench of 2 cells with the learned potential PET-MAD, 64 runs (166 atoms): 2,110 to 5,185 s each on 4 vCPUs (AMD EPYC, Intel Xeon).", "r²SCAN relaxation in our DFT code, 127 runs (166 atoms): 153 to 1,042 s each on 16 vCPUs (AMD EPYC, Intel Xeon).", "HSE06 single point in our DFT code, 4 runs (166 atoms): 473 to 722 s each on 16 vCPUs (AMD EPYC)."]}